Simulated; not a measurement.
{"material": "amorphous Si₅₅Y₂₅Al₂₀ oxide", "family": "silicate glasses and oxynitrides", "design": {"base": "Si", "second": "Al", "second_percent": 20, "third": "Y", "third_percent": 25, "fourth": null, "fourth_percent": 0, "nitrogen": 0}, "nominal_atomic_percent": {"Al": 7.21, "O": 63.96, "Si": 19.82, "Y": 9.01}, "method": "One cell of this glass, which learned potentials quenched from the melt and DFT then relaxed. One cell's values scatter about the glass's. Springs kept the hot anions from pairing. So fast a quench leaves more disorder than a real glass has, and the composition may really crystallise or unmix. VASP then calculated the cells in r²SCAN+rVV10 at one k-point, without spin. A cell counts as relaxed if no force is over 0.15 eV/Å. A learned potential proposes how the ions follow a strain or a field, and directions in which it slides are pinned. That can leave one cell's modulus a fifth too high. The moduli are Voigt's averages, an upper bound. Neighbours are counted within 1.32 times the cation's usual distance to its three nearest anions, and their means are over the cations. The mean bond length averages each kind of bond's median. The formation energy is from the elements' crystals and molecules, whose runs had their own cutoff and k-meshes, with no correction. The electrons' responses are plain r²SCAN's. The spectrum is of independent electrons on a finer mesh, with the empty bands raised by HSE06's shift. Tauc's line is fitted where α is 30,000 to 200,000 per cm, and no gap is given where it ends well below the cells' lowest transitions. The index is at 633 nm, from ε∞ in a finite field, with that spectrum's dispersion.", "check_against_measurements": {"summary": "Against measurements on dense films and bulk glasses of oxides and oxynitrides, this method's mean error, and its root-mean-square error in a change, were: density 1% low and 5% (45 cases); Young's modulus 18% low and 21% (29 cases); index 1% high and 3% (34 cases); dielectric constant κ 3% low and 37% (76 cases); Tauc gap 13% low and 23% (31 cases, and 1 with no value). Over amorphous materials of all sorts, they were 1% high and 2% for 50 bond lengths, and 1% high and 13% for 53 coordination numbers. No formation energy or thermal conductivity was compared.", "properties": {"density": {"bar": "met", "least_change_taken_as_resolved": "12%"}, "Young's modulus": {"bar": "missed, with an error in a change of 21% (23% among films), against a bar of 11% and 64% for predicting no change", "least_change_taken_as_resolved": "26%"}, "refractive index": {"bar": "missed, with an error in a change of 4.1% among films, against a bar of 3.5% and 19% for predicting no change", "least_change_taken_as_resolved": "7%"}, "dielectric constant κ": {"bar": "missed, with an error in a change of 37% (45% among films), against a bar of 15% and 90% for predicting no change", "least_change_taken_as_resolved": "45%"}, "Tauc gap": {"bar": "missed, with an error in a change of 23%, against a bar of 9% and 39% for predicting no change", "least_change_taken_as_resolved": "26%"}, "mean bond length": {"bar": "missed, with an error in a change of 2.7% among films, against a bar of 2% and 22% for predicting no change", "least_change_taken_as_resolved": "4%"}, "mean coordination number": {"bar": "missed, with an error in a change of 13% (15% among films), against a bar of 10% and 69% for predicting no change", "least_change_taken_as_resolved": "17%"}}}, "atoms_in_the_cell": {"Al": 7, "O": 64, "Si": 20, "Y": 9}, "density_g_per_cm3": 3.101, "youngs_modulus_gpa": 81.826, "mean_coordination": 4.667, "mean_bond_length_angstrom": 1.895, "formation_energy_ev_per_atom": -3.218, "static_dielectric_constant": 6.448, "refractive_index": 1.621, "tauc_gap_ev": 6.314, "bulk_modulus_gpa": 52.345, "shear_modulus_gpa": 33.008, "electronic_dielectric_constant": 2.586, "hse06_gap_between_levels_at_gamma_ev": 5.253, "failures": [], "structure_from_the_learned_potential": {"cubic_cell_side_angstrom": 11.164, "positions_angstrom": {"Al": [[5.853, 6.509, 2.326], [3.901, 6.125, 6.126], [3.188, 6.451, 0.828], [11.097, 1.048, 5.981], [9.42, 1.382, 10.897], [2.849, 2.15, 9.218], [7.145, 2.937, 10.055]], "O": [[4.078, 1.744, 5.621], [0.131, 4.95, 7.547], [5.424, 4.777, 2.32], [2.514, 6.562, 7.002], [4.286, 2.581, 1.717], [7.901, 1.624, 3.729], [10.776, 5.447, 10.063], [7.838, 2.046, 0.273], [9.124, 8.419, 1.397], [7.417, 4.972, 6.825], [6.239, 10.391, 8.749], [4.306, 4.473, 6.061], [3.147, 0.416, 8.462], [4.07, 6.932, 2.336], [10.292, 3.023, 10.938], [3.425, 3.685, 10.179], [2.526, 8.899, 2.925], [7.201, 1.254, 6.247], [1.28, 2.984, 8.935], [7.2, 7.048, 8.55], [5.487, 0.752, 2.977], [8.501, 3.936, 9.381], [9.554, 0.438, 5.437], [7.118, 10.132, 1.874], [10.163, 2.481, 2.952], [9.807, 6.968, 8.085], [5.451, 6.769, 6.741], [0.607, 4.093, 4.147], [1.653, 10.316, 0.981], [8.566, 9.296, 8.211], [6.684, 2.238, 8.572], [3.748, 7.854, 8.976], [2.096, 1.395, 10.75], [3.931, 7.37, 4.848], [6.538, 7.605, 1.082], [8.152, 7.638, 6.125], [5.198, 9.313, 3.565], [8.87, 5.333, 0.508], [0.931, 1.476, 4.568], [7.224, 10.412, 4.516], [1.776, 7.541, 0.822], [1.796, 6.442, 3.658], [1.068, 10.428, 9.56], [0.442, 5.061, 1.716], [1.516, 2.308, 2.235], [7.495, 9.304, 10.625], [3.92, 8.952, 0.517], [10.297, 6.28, 3.501], [10.788, 0.508, 0.269], [2.158, 9.183, 7.498], [10.65, 2.484, 7.015], [2.892, 4.813, 1.367], [9.045, 3.6, 5.19], [5.469, 5.034, 8.754], [1.95, 3.297, 6.436], [5.942, 3.803, 10.954], [7.948, 4.085, 2.981], [6.779, 6.78, 3.788], [4.001, 2.685, 7.938], [4.485, 6.091, 10.866], [1.103, 7.184, 8.97], [3.372, 3.651, 3.778], [8.691, 0.385, 9.592], [0.897, 0.168, 7.048]], "Si": [[3.943, 4.045, 2.35], [7.78, 10.265, 9.279], [0.533, 2.6, 3.473], [8.023, 0.591, 5.031], [0.739, 3.432, 7.489], [3.571, 3.098, 6.403], [1.093, 0.104, 10.95], [3.039, 7.477, 3.52], [4.755, 4.614, 10.17], [7.649, 8.835, 1.045], [8.84, 2.982, 3.718], [9.53, 4.417, 10.561], [6.179, 10.485, 3.151], [8.463, 7.769, 7.712], [2.501, 8.994, 1.262], [6.386, 5.848, 7.709], [1.828, 10.641, 8.127], [0.537, 5.457, 3.297], [2.424, 7.705, 8.115], [11.094, 6.156, 8.599]], "Y": [[5.326, 0.94, 7.534], [1.38, 3.411, 0.337], [8.352, 2.972, 7.229], [10.383, 6.76, 1.077], [6.478, 2.683, 1.917], [5.325, 8.305, 10.206], [6.13, 8.255, 5.18], [8.471, 5.752, 4.713], [3.365, 1.502, 3.504]]}}, "structure_relaxed_by_dft": {"cubic_cell_side_angstrom": 11.13, "positions_angstrom": {"Al": [[5.839, 6.497, 2.347], [3.936, 6.087, 6.105], [3.233, 6.615, 0.771], [11.053, 1.034, 5.944], [9.413, 1.37, 10.931], [2.825, 2.159, 9.157], [7.152, 2.895, 10.035]], "O": [[4.05, 1.734, 5.55], [0.12, 4.971, 7.486], [5.409, 4.778, 2.286], [2.546, 6.485, 6.997], [4.207, 2.635, 1.653], [7.823, 1.629, 3.695], [10.837, 5.346, 10.043], [7.825, 2.03, 0.31], [9.089, 8.403, 1.46], [7.475, 4.962, 6.847], [6.238, 10.353, 8.719], [4.367, 4.441, 5.991], [3.12, 0.407, 8.415], [4.059, 6.883, 2.399], [10.28, 2.993, 10.963], [3.427, 3.676, 10.115], [2.473, 8.839, 2.949], [7.149, 1.252, 6.217], [1.271, 3.005, 8.863], [7.189, 7.041, 8.569], [5.416, 0.766, 2.923], [8.517, 3.879, 9.362], [9.5, 0.444, 5.404], [7.058, 10.118, 1.857], [10.086, 2.436, 2.914], [9.805, 6.971, 8.189], [5.485, 6.731, 6.709], [0.549, 4.034, 4.168], [1.8, 10.363, 0.993], [8.585, 9.291, 8.216], [6.663, 2.206, 8.557], [3.83, 7.898, 8.838], [2.072, 1.427, 10.686], [3.923, 7.382, 4.888], [6.503, 7.593, 1.094], [8.152, 7.62, 6.153], [5.138, 9.295, 3.559], [8.866, 5.367, 0.462], [0.907, 1.44, 4.522], [7.16, 10.394, 4.489], [1.588, 7.496, 0.903], [1.793, 6.38, 3.73], [1.094, 10.359, 9.57], [0.421, 5.01, 1.762], [1.48, 2.319, 2.193], [7.49, 9.271, 10.604], [3.748, 8.537, 0.492], [10.267, 6.261, 3.546], [10.766, 0.447, 0.311], [2.097, 9.13, 7.454], [10.628, 2.493, 6.942], [2.892, 4.927, 1.283], [8.978, 3.576, 5.154], [5.472, 5.001, 8.703], [1.961, 3.332, 6.367], [5.942, 3.777, 10.908], [7.907, 4.096, 2.927], [6.771, 6.788, 3.797], [3.985, 2.673, 7.877], [4.511, 6.086, 10.786], [1.186, 7.121, 8.987], [3.317, 3.711, 3.718], [8.682, 0.407, 9.596], [0.843, 0.161, 7.058]], "Si": [[3.893, 4.113, 2.287], [7.778, 10.25, 9.272], [0.486, 2.568, 3.432], [7.97, 0.601, 4.993], [0.74, 3.454, 7.414], [3.577, 3.093, 6.338], [1.114, 0.123, 10.932], [3.022, 7.428, 3.561], [4.761, 4.595, 10.124], [7.624, 8.815, 1.064], [8.774, 2.98, 3.672], [9.536, 4.388, 10.542], [6.112, 10.469, 3.128], [8.474, 7.758, 7.737], [2.379, 8.916, 1.299], [6.411, 5.829, 7.697], [1.8, 10.589, 8.107], [0.529, 5.416, 3.342], [2.454, 7.668, 8.069], [11.107, 6.127, 8.61]], "Y": [[5.313, 0.923, 7.507], [1.405, 3.483, 0.308], [8.34, 2.937, 7.208], [10.377, 6.761, 1.136], [6.409, 2.697, 1.898], [5.383, 8.202, 10.132], [6.115, 8.262, 5.184], [8.446, 5.743, 4.732], [3.318, 1.541, 3.442]]}}, "run_times": ["melt and quench on the learned potential PET-MAD-S 1.6 (with VASP's single points, to correct its pressure), 6 runs (97 to 100 atoms): 6,704 to 7,029 s each on 4 vCPUs (AMD EPYC).", "r²SCAN+rVV10 relaxation in VASP, 6 runs (97 to 100 atoms): 423 to 1,249 s each on 16 vCPUs (AMD EPYC, Intel Xeon).", "r²SCAN response to a field in VASP, 4 runs (97 to 100 atoms): 730 to 1,519 s each on 16 vCPUs (AMD EPYC, Intel Xeon).", "r²SCAN+rVV10 force constants in VASP, 4 runs (97 to 100 atoms): 432 to 1,455 s each on 16 vCPUs (AMD EPYC, Intel Xeon).", "r²SCAN+rVV10 elastic constants in VASP, 6 runs (97 to 100 atoms): 582 to 1,254 s each on 16 vCPUs (AMD EPYC, Intel Xeon).", "HSE06 levels in VASP, 4 runs (97 to 100 atoms): 132 to 312 s each on 16 vCPUs (AMD EPYC, Intel Xeon).", "r²SCAN optical spectrum in VASP, 4 runs (97 to 100 atoms): 615 to 938 s each on 16 vCPUs (AMD EPYC).", "r²SCAN response to a field in VASP (again, by damped steps, as the Born charges had missed their sum rule) (100 atoms): 2,993 s on 16 vCPUs (AMD EPYC)."]}